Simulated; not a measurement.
{"formula": "MgCoP", "space_group": "P4/nmm", "property": "orbital make-up of the electronic states", "method": {"name": "r²SCAN, with Löwdin's projections of the states", "program": "our DFT code", "known_error": "In our tests on 61 crystals, our DFT code and VASP agreed within 0.05 eV on a centre and 1 point on a share nine times in ten, but another choice of orbitals often changes a share by 10 to 60% of itself, and typically moves a centre by 0.1 eV, or by 0.3 for an early metal's d and 0.7 for a metal's p."}, "notes": ["Our DFT code projects the states on free atoms' orbitals, made orthogonal by Löwdin's method, and our own script averages over energy, so counts and shares are approximate.", "A shell's centre is the mean energy of the middle 80% of its filled states, over all its element's atoms, and its marks are the means around their 10% and 90% points. Its count includes its share of the bonds, so a formally empty shell has one too.", "Energies are from the Fermi level, and states are counted down to −12 eV, or −17 for P 3p. A shell may have gaps between its marks, so its centre is a mean and needn't be a level. Weight in a distant band can pull a mark far out, and the centre too.", "Densities of states are of both spins, and are converged to about 5%, except beside narrow peaks and in dips. Those at the Fermi level are averaged over about 0.1 eV, so beside a steep edge they take in its tail.", "The rest of the states lies in shells that aren't named, such as most elements' outer s, or in no orbital, as between the atoms. Most metals' empty p shells aren't projected on, so their neighbours' counts and shares take in part of that weight.", "The remaining notes are on the crystal's structure and ground state.", "r²SCAN puts the magnetic metals Cr, Fe and Co too low in energy beside many of their compounds, so one that has been made can seem unstable, most of all where that element is among its competing phases.", "r²SCAN can give a metal moments that are too large, or that the real one lacks, and can choose the wrong order."], "values": {"filled_shells": {"Co 3d": {"electrons_per_atom": 8.1, "centre_eV": -2.13, "lower_mark_eV": -4.7, "upper_mark_eV": -0.6}, "P 3p": {"electrons_per_atom": 4.3, "centre_eV": -4.82, "lower_mark_eV": -6.8, "upper_mark_eV": -1.8}}, "states_at_the_fermi_level_per_eV_per_atom": 0.42, "mean_states_per_eV_per_atom_in_ranges_from_the_fermi_level": {"−1.5 to 0 eV": 0.85, "−0.3 to 0 eV": 0.47, "0 to 0.3 eV": 0.42, "0 to 1.5 eV": 0.4}, "shares_at_the_fermi_level_percent": {"Co 3d": 56, "P 3p": 25, "the rest": 19}, "states_at_the_fermi_level_per_eV_per_atom_of_its_element": {"Co 3d": 0.69, "P 3p": 0.31}}, "structure": {"origin_choice": 2, "cell": {"a": 3.772, "c": 5.812}, "sites": [["Mg", "2c", 0.25, 0.25, 0.3301], ["Co", "2a", 0.75, 0.25, 0], ["P", "2c", 0.25, 0.25, 0.7847]], "relaxed_in": "r²SCAN", "starting_structure": "a calculated one from the Alexandria database"}, "ground_state": {"method": "r²SCAN", "program": "our DFT code", "energy_above_hull_meV_per_atom": 59, "magnetic_order": "antiferromagnetic"}, "notes_on_the_results": {"notes": ["Within 1.5 eV of the Fermi level the density of states, per eV and atom and averaged over about 0.1 eV, is highest (1.36) at −1.30 eV. It stays above half of that from −2.43 to −1.02 eV, which reaches beyond those 1.5 eV. Within 1.5 eV of the Fermi level it is lowest (0.16) at +0.75 eV.", "The remaining notes are on the crystal's structure and ground state.", "Another structure of this formula, one from OQMD in space group Pnma, lies 6 meV per atom below the crystal."]}, "run_times": {"this_property": ["Our DFT code, r²SCAN single point with density of states (12 atoms, 300 k-points, 1,734-point k-mesh for the density of states, spin-polarised): 22 s on 16 vCPUs (AMD EPYC)."]}}